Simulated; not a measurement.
{"formula": "Mg2SiO4", "space_group": "P-3m1", "property": "point defect", "of": {"defect": "Al on Si's site"}, "method": {"name": "r²SCAN supercell at one k-point, searched from several starting structures in PBEsol, relaxed in VASP, given its energies by single points in our DFT code, corrected for its size, and set against HSE06's band edges", "program": "VASP 6.6.1 for the supercells' structures, with our DFT code for their energies, our DFT code for the band edges and the permittivity, and pydefect 0.10.1 for the correction", "known_error": "Twenty-four acceptors' levels were 0.26 eV from measured ones on average, and mostly too deep, and localised holes were up to 0.8 eV too deep; formation energies were 0.5 eV off for Schottky and Frenkel pairs, nearly all in halides, and a like calculation of neutral oxygen vacancies was 0.8 eV off. All those tests but the oxygen vacancies' had VASP's energies for the supercells, and not our DFT code's. The cells weren't relaxed again in our DFT code, which would usually change the energies only slightly. A capture's relaxation and emission peak are more sensitive to that."}, "notes": ["Charges from +1 to −1 were calculated, in a supercell of 84 atoms whose images lie 9.6 Å apart. There, at one mean-value k-point, away from Γ, VASP relaxed nine defect structures with PBEsol, and then, with r²SCAN, the best at each charge that the defect held. A relaxation stops, often at its first step in the second functional, once it is predicted to gain under 4 meV more in the first or 8 meV in the second, and that gain is counted. One that runs out of steps may have up to 50 meV left. The size correction (after Kumagai and Oba) uses a static permittivity of 6.7 to 7.9 by axis.", "The remaining notes are on the crystal's structure and ground state.", "A real form can lie above another if it is made at high pressure or temperature. DFT can also misrank two forms, as r²SCAN puts rutile above anatase, and hcp Co above bcc.", "The gap in r²SCAN is typically 20 to 30% too narrow, by our tests."], "caution": "Some of these results are doubtful; see the notes after them.", "structure": {"cell": {"a": 5.939, "c": 4.777}, "sites": [["Mg", "1a", 0, 0, 0], ["Mg", "3f", 0.5, 0, 0.5], ["Si", "2d", "1/3", "2/3", 0.073], ["O", "2d", "1/3", "2/3", 0.735], ["O", "6i", 0.1884, 0.8116, 0.2232]], "relaxed_in": "r²SCAN", "starting_structure": "a calculated one from the Materials Project"}, "values": {"host_band_gap_eV": 6.67, "stable_charges": [0, -1], "further_charges_may_be_stable": true, "transition_levels": [{"charges": "0/-1", "above_valence_band_eV": 2.06, "below_conduction_band_eV": 4.61, "kind": "hole localised at the defect"}], "formation_energy_with_fermi_level_at_valence_band_top_eV": {"0": 1.92, "-1": 3.98}, "formation_energy_with_fermi_level_in_mid_gap_eV": 0.64, "growth_for_these_energies": {"favours_the_defect": "most", "chemical_potentials_from_elements_at_0_K_eV": {"Al": -6.55, "Si": -6.89}, "in_equilibrium_with": ["the phases into which the crystal would decompose, in its place", "solid Mg₁₄Si₅O₂₄", "solid MgSiO₃ from the Materials Project", "solid MgAl₂O₄ from the Materials Project", "solid Mg₃₂Si₁₆O₆₃(O₂)"]}, "unpaired_electrons": {"0": 1, "-1": 0}, "capture_of_a_carrier": {"charge_before": 0, "captures": "electron", "zero_phonon_line_eV": 4.61, "relaxation_energy_eV": 1.39, "mean_phonon_energy_meV": 67, "huang_rhys_factor": 20.6, "classical_barrier_to_nonradiative_capture_eV": 1.85, "emission_peak_if_radiative_eV": 3.21, "emission_width_at_300_K_eV": 0.78}}, "ground_state": {"method": "r²SCAN", "program": "our DFT code", "energy_above_hull_meV_per_atom": 66, "magnetic_order": "none"}, "notes_on_the_results": {"notes": ["Aligned by the mean electrostatic potential, HSE06's valence-band top lies 0.87 eV below r²SCAN's, and its conduction-band bottom 0.18 eV above r²SCAN's, whose gap is 5.62 eV with the supercell's settings. Unless it is said below, a deep level stays put while those edges move, so its depth changes by that edge's shift.", "The formation energies and levels are from single points in our DFT code with r²SCAN, at the same k-point, on the structures that VASP relaxed: the perfect cell's and the defect's at charges of +1, 0 and −1, and also as the trapped hole distorts it. The elements' energies are our DFT code's too, as the chemical potentials are. The structures, the spins, the orbitals that decide which states count and the relaxation that follows a capture are VASP's. So are r²SCAN's own gap and band edges above, and the energy by which the perfect crystal traps a carrier, which therefore compares only roughly with the energies here.", "At the level (0/−1) the hole is localised on a single O (one with 1 Al and 3 Mg neighbours). Its energy is taken from the orbital that it empties, in the distorted cell with that orbital filled, since r²SCAN would spread it out, and moves with the valence-band top from r²SCAN to HSE06. It isn't known whether the defect can turn positive, since no starting structure put a second hole into the first one's distortion.", "At a charge of −1, it has 4 O at 1.71 to 1.78 Å, where Si had 4 O at 1.61 to 1.65 Å. At a charge of 0 the defect has the localised hole. 78% of its orbital is on one O, with 7% on another O nearby. The first O's bond to Al, of 1.78 Å, lengthens by 0.08 Å, and its 3 bonds to Mg, of 2.04 to 2.09 Å, lengthen by between 0.13 and 0.25 Å.", "These energies put the crystal 38 meV per atom above its competing phases of other formulas, so it is taken as level with them, which narrows the chemical potentials' range or fixes them.", "At a charge of 0 the defect can capture an electron from the conduction-band bottom, which frees 4.61 eV. The atoms then move, by 1.8 amu^½ Å in mass-weighted distance, and give 1.39 eV to phonons, so the emission peaks at 3.21 eV. Of that relaxation, 0.46 eV is the correction for the cell's size, mostly for the ions' polarisation beyond it. The motion and its forces are only those within the cell. By the forces that set off that motion, the phonons' mean energy is 67 meV, and so the Huang–Rhys factor is 21. That makes the band 0.72 eV wide at half its height in the cold, and 0.78 eV at 300 K. The two states' parabolas cross 1.9 eV up, which is the classical barrier to capture without light. Any error in HSE06's gap passes into these energies. Stiff modes rule the phonons' mean energy, so the Huang–Rhys factor is a lower bound. In our tests in GaN, this method's emission peaks were 0.15 to 0.9 eV too low.", "By this method a hole also traps itself in the perfect crystal, by 0.86 eV, so no more than the rest of its depth binds it to the defect.", "With the Fermi level at the valence-band top, the formation energy is 3.56 eV at a charge of +1. By these runs that charge is never stable, and in a larger cell the defect may not keep it.", "O₂ is taken as no richer than at 1000 K and 1 bar, and all else is at 0 K. With the Fermi level less than 2.69 eV below the conduction-band bottom its energy is below zero, so it would form until it had pushed the Fermi level back.", "Only the nearest neighbours are listed, so longer bonds may be left out. HSE06 often makes so wide a gap too narrow, by a few tenths of an eV or, in the widest, by over 2 eV, so levels may lie further from one edge or both than is given, and one just inside the true gap may be missed. The edges' error also passes into the formation energies of charged states, and of those with a shallow or localised carrier.", "The remaining notes are on the crystal's structure and ground state.", "The crystal lies 66 meV per atom above another structure of this formula, a measured one (COD 9014297) in space group Pnma."]}, "run_times": {"this_property": ["Our DFT code, r²SCAN single point, 6 runs: from 6 s (14 atoms, 80 k-points) to 82 s (84 atoms, 1 k-point, spin-polarised) on 4 vCPUs, summing to 4.4 min.", "Our DFT code, HSE06 single point (14 atoms, 48 k-points): 13 s on 16 vCPUs (AMD EPYC).", "Our DFT code, r²SCAN single point with band energies, 2 runs (14 atoms, 150 k-points): 9 s (bands at 4 k-points) and 17 s (bands at 16 k-points) on 4 vCPUs.", "Our DFT code, r²SCAN DFPT Γ-point phonons, permittivity and Born charges with their ground state (14 atoms, 80 k-points, further k-points of its own for the field's response): 19 s on 16 vCPUs (AMD EPYC).", "pydefect, finite-size charge corrections, 16 runs: 2 to 4 s each on 4 vCPUs, summing to 50 s.", "Its runs, timed or not, include those on the perfect crystal, and any on an element, but not those behind its hull of competing phases."]}}